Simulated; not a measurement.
{"formula": "CrFeAlB2", "space_group": "Amm2", "property": "Bader charges", "method": {"name": "r²SCAN, with Bader's analysis of the density", "program": "our DFT code", "known_error": "In our tests on over 100 crystals, our DFT code's and VASP's mean charges of an element differed by 0.01 e in the median, and by about 0.3 e at most, in perchlorates, where our DFT code's match a calculation with all the electrons."}, "notes": ["Sites are numbered by element in the order of the structure's list, and are given only where an element's atoms differ by 0.05 e or more.", "A Bader charge is not an oxidation state: in a salt it's usually smaller, and in an alloy it also counts how the atoms share the space.", "Our own script averages the atoms' charges, and gives any maximum of the density on a bond between two like atoms of a non-metal or metalloid to those atoms.", "Electrons between the atoms, as in an electride, count as an atom's unless the density has a maximum there.", "The remaining notes are on the crystal's structure and ground state.", "r²SCAN puts the magnetic metals Cr, Fe and Co too low in energy beside many of their compounds, so one that has been made can seem unstable, most of all where that element is among its competing phases.", "r²SCAN can give a metal moments that are too large, or that the real one lacks, and can choose the wrong order."], "values": {"mean_charges_e": {"Cr": 0.37, "Fe": -0.1, "Al": 1.75, "B": -1.01}, "charges_of_unlike_sites_e": {"B1": -1.14, "B2": -0.89}, "mean_basin_volumes_Å3": {"Cr": 10.6, "Fe": 11.5, "Al": 6.5, "B": 8.7}}, "structure": {"cell": {"a": 2.926, "b": 2.884, "c": 10.928}, "sites": [["Cr", "2a", 0, 0, 0], ["Fe", "2a", 0, 0, 0.2969], ["Al", "2b", 0.5, 0, 0.6506], ["B", "2b", 0.5, 0, 0.4446], ["B", "2b", 0.5, 0, 0.8553]], "relaxed_in": "r²SCAN", "starting_structure": "a calculated one from the Open Quantum Materials Database"}, "ground_state": {"method": "r²SCAN", "program": "our DFT code", "energy_above_hull_meV_per_atom": 16, "magnetic_order": "ferrimagnetic"}, "run_times": {"this_property": ["Our DFT code, r²SCAN single point with Bader charges (5 atoms, 2,160 k-points, spin-polarised): 95 s on 4 vCPUs (AMD EPYC)."]}}